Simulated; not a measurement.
{"formula": "C4H4O6Pb", "space_group": "P2_12_12_1", "property": "effective masses", "method": {"name": "r²SCAN+rVV10 without spin–orbit coupling or phonons, as the bare bands' conductivity masses, averaged over each edge's carriers at 300 K", "program": "The DFT code and BoltzTraP2 26.3.1"}, "notes": ["A carrier's mass is the harmonic mean over directions.", "The distance to the next band is the least at one k-point, among the states within 0.1 eV of the edge.", "Spin–orbit coupling on its heavy atoms can change the masses markedly.", "Coordinates of k are in the reciprocal axes of the conventional cell.", "The remaining notes are on the crystal's structure and ground state.", "The gap in r²SCAN+rVV10 is typically 20 to 30% too narrow, by our tests.", "With spin–orbit coupling a gap in r²SCAN+rVV10 is usually too narrow, so it needn't be nearer the real one than the gap without."], "caution": "Some of these results are doubtful; see the notes after them.", "structure": {"cell": {"a": 8.028, "b": 8.181, "c": 8.707}, "sites": [["Pb", "4a", 0.0929, 0.202, 0.2542], ["H", "4a", 0.0306, 0.6012, 0.7171], ["H", "4a", 0.0112, 0.8422, 0.8416], ["H", "4a", 0.1216, 0.8701, 0.464], ["H", "4a", 0.1261, 0.6145, 0.9765], ["C", "4a", 0.0388, 0.0279, 0.6992], ["C", "4a", 0.0707, 0.4975, 0.9428], ["C", "4a", 0.1856, 0.1294, 0.6383], ["C", "4a", 0.2193, 0.3858, 0.9151], ["O", "4a", 0.0277, 0.9439, 0.4318], ["O", "4a", 0.0976, 0.8832, 0.7679], ["O", "4a", 0.1476, 0.2628, 0.5745], ["O", "4a", 0.1695, 0.9266, 0.1472], ["O", "4a", 0.1704, 0.561, 0.3262], ["O", "4a", 0.2236, 0.2507, 0.9859]], "relaxed_in": "r²SCAN+rVV10", "starting_structure": "a measured one from the Crystallography Open Database"}, "values": {"electron_mass_mₑ": 2.0, "electron_masses_by_direction_mₑ": {"along a": 1.4, "along b": 1.7, "along c": 4.8}, "electron_density_of_states_mass_mₑ": 2.6, "effective_density_of_conduction_states_at_300_K_per_cm3": 1.1e+20, "conduction_bottom_at": "Γ", "distance_to_the_next_conduction_band_eV": 0.03, "hole_mass_mₑ": 3.8, "hole_masses_by_direction_mₑ": {"along b": 2.0, "along a": 3.5, "along c": 45}, "hole_density_of_states_mass_mₑ": 6.7, "effective_density_of_valence_states_at_300_K_per_cm3": 4.3e+20, "valence_top_at": "zone-boundary point k = (0.5, 0, 0)", "distance_to_the_next_valence_band_eV": 0.0}, "ground_state": {"method": "r²SCAN+rVV10", "program": "dft", "energy_above_hull_meV_per_atom": 133, "magnetic_order": "none"}, "notes_on_the_results": {"notes": ["Two bands meet at the valence top, to within 5 meV.", "The remaining notes are on the crystal's structure and ground state.", "The ground state's band edges weren't searched for again with spin–orbit coupling, so its gap with that may be too wide."], "on_the_method": {"known_error": "We have no test on bands as narrow as its holes', whose masses depend strongly on the functional, and whose real carriers often hop as small polarons."}}, "run_times": {"this_property": ["r²SCAN+rVV10 single point with band energies, 7 runs (60 atoms, 3×3×3 k-mesh): from 18 s (bands at 1 k-point) to 3.9 min (bands at 320 k-points) on 16 vCPUs, summing to 14 min.", "BoltzTraP2, band interpolation and Boltzmann transport (60 atoms, 8 bands, 414 irreducible k-points): 11 s on 4 vCPUs (AMD EPYC).", "Together these used 3.9 vCPU-hours."]}}